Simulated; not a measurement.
{"step": "Rh(EtCp)(chd)* → Rh(cyclo[C(CHCH3)CHCHCHCH])(chd)* + H*", "covered_by": "H*, 20 in the cell, or 11.2 a nm²", "abbreviations": {"EtCp": "ethylcyclopentadienyl, C7H9", "chd": "1,3-cyclohexadiene, C6H8"}, "face": "Rh(211)", "about": "Part of a network of reactions for the thermal atomic layer deposition of Rh on itself. The slab was cut from the crystal at rev-vdW-DF2's lattice (a = 3.811 Å), and is 8.4 Å thick, with its lowest 50% of atoms held. It has (111) terraces three atoms wide, between (100) steps. In rev-vdW-DF2's tests of this slab with Cl, CO and an adatom, a finer k-mesh than the energies' moved an energy of adsorption by up to 0.02 eV (1.3%), a wider cell (where the site was the same) by 0.006 eV (0.4%), and more held layers by 0.03 eV (1.7%), where the percentages are of those energies' mean size. The clean slab has no moment in rev-vdW-DF2, but r²SCAN+rVV10 has a magnetic state that is 2 meV an atom lower, which isn't used.", "method": "Plane-wave PAW DFT in our DFT code. rev-vdW-DF2 made the structures and vibrations, from starts that learned potentials proposed, and r²SCAN+rVV10, optB88-vdW and RPBE are single points on those structures. optB88-vdW is close kin to rev-vdW-DF2, so their agreement shows little. RPBE has no dispersion, so it binds large fragments too weakly, to the slab and to each other. A star marks what is adsorbed. Energies are electronic, with no zero-point energy unless they say so. PET-MAD ran with D3 dispersion. The slab is Rh120, with its lowest 60 atoms held, in a cell of 1.78 nm² by 25 Å, with a dipole correction. Its k-mesh is 2×2 shifted for structures and 2×2 shifted for energies, which are extrapolated from a Gaussian smearing of 0.2 eV. Each energy had a search for lower electronic states. rev-vdW-DF2's also tested for a magnet, and the other methods have spin only where it found one. In a bond or a structure the slab's atoms are marked (s) and the layer's (l), and z is from the slab's highest atom under the layer alone. Atoms count as bonded within 1.22 times the sum of their covalent radii plus 0.1 Å, and hollows of different stacking aren't told apart. Wavenumbers are with the slab held still, so by the reduced mass the stretch of a bond to one of its atoms is too low, by up to about half where that atom is much the lighter. The layer is held still too, so the stretch of a heavy atom's bond to one of its light atoms can be several times too low. The layer's copies are spectators, and whatever the equation names is added to them. Every structure has that same count, which stay whole on the slab but are arranged anew, and its energy is taken against the layer alone, as its own search arranged it, which needn't be the lowest way. What is added can squeeze the spectators into the rest of a small cell, which can cost more than on a wide face at this coverage. Only a metal atom that is added, bare or in a complex, may bond to spectators, and not if one of its ligands is their like. Any other bond to one counts as another species, and so as another step. Whether such a layer would form, or last at a process's temperature, isn't tested here. Each reactant and product is at its lowest found, in a cell of its own with the whole layer. But Rh(EtCp)(chd)* was sought by landing the free molecule, so a lower form may lie behind a barrier. A path may pass through such a form, and the values still count from the given one.", "the_layer_alone_in_rev-vdW-DF2": {"copies_by_their_bonds": {"H to 2 Rh": 10, "H to 3 Rh": 10}}, "search": "The learned potential PET-MAD began 18 scans and 40 guesses with the bonds half made, tried tops in 80 further arrangements of the spectators, and refined the lowest. DFT tried 3 of its lowest paths, and a lower one may exist. Moves between sites, of the spectators too, are taken to be faster than the step.", "known_errors": ["Against 15 barriers of small molecules on Ru, Rh, Ir and NiAl, derived from measurements (three are those of functionals that match molecular beams, one of them RPBE), the mean absolute error was 0.41 eV (46% of the mean size) in rev-vdW-DF2, 0.50 (55%) in r²SCAN+rVV10, 0.35 (39%) in optB88-vdW and 0.16 (18%) in RPBE. On average rev-vdW-DF2 put the 7 from the gas 0.56 eV (77%) too low, the 5 splittings on the surface 0.29 eV (31%) too low and the 3 recombinations 0.28 eV (22%) too high. In rev-vdW-DF2, 29 differences between them of over 0.2 eV (0.87 on average) were 58% off, and 86% had the right sign. So rev-vdW-DF2 missed our pass mark (0.2 eV and 25%, with differences under 50% off and 85% right in sign). RPBE met it. Trends between faces are barely tested. No measured case had a halogen, a precursor or a large ligand, or was on Mo or a silicide.", "In all 26 whole reactions that were checked against tabulated enthalpies (of metal halides, carbonyls and RuO₄), all four methods put the way from the gaseous precursor to the film too far uphill, by a mean 1.6 to 1.9 eV a molecule (47% to 57% of the mean size). Their spread doesn't show this error, and how it's shared among the steps is unknown.", "That check is of clean faces. Among spectators only two values were checked, water's binding among O on Ru and CO's barrier to burning among O on Rh (with 0.44 of a layer, against the measured 0.5), and the mean absolute error was 0.18 eV (20% of the mean size) in rev-vdW-DF2, 0.33 (37%) in r²SCAN+rVV10, 0.18 (21%) in optB88-vdW and 0.27 (30%) in RPBE. These are too few for a pass.", "A lower arrangement may exist. A fragment that is no step's reactant has seldom had such a start.", "Of 161 random states and tops on covered faces, a search twice as long from another seed found one lower by over 0.1 eV for 29 (18%), by 1.12 eV at most, and only a higher one for 25. It found one for 1 of the 2 that had none.", "In 14 random cases with no spin in the narrower cells, VASP's r²SCAN+rVV10 gave the saddles' heights over their two ends within 0.008 eV of this program's on average (1.0% of their mean size), and 0.04 eV at worst."], "outcome": "The top is a saddle that was converged on DFT's forces, with a negative curvature along its mode. DFT relaxations from its two sides gave the structures before and after it. Those could stop at 0.05 eV/Å, so either may be a shelf and no true minimum.", "top_above_the_reactants_eV": {"covered": {"rev-vdW-DF2": 0.83, "r²SCAN+rVV10": 0.84, "optB88-vdW": 0.88, "RPBE": 0.91, "range": "0.08 eV, 9% of their mean size (0.05 eV without RPBE)"}, "clean": {"rev-vdW-DF2": 0.74, "r²SCAN+rVV10": 0.72, "optB88-vdW": 0.81, "RPBE": 0.87}}, "top_above_the_free_molecule_eV": {"covered": {"rev-vdW-DF2": -2.32, "r²SCAN+rVV10": -3.07, "optB88-vdW": -2.06, "RPBE": 1.1, "range": "4.17 eV, 195% of their mean size (1.01 eV without RPBE)", "signs": "differ, but only by RPBE's"}, "clean": {"rev-vdW-DF2": -2.89, "r²SCAN+rVV10": -3.52, "optB88-vdW": -2.75, "RPBE": 0.43}}, "rise_of_the_top_from_the_clean_face_eV": {"rev-vdW-DF2": 0.57, "r²SCAN+rVV10": 0.44, "optB88-vdW": 0.69, "RPBE": 0.67, "range": "0.25 eV, 42% of their mean size (0.25 eV without RPBE)", "signs": "agree"}, "entrance": "PET-MAD pressed the molecule through the layer onto the slab and lifted it off in several ways, and DFT relaxed only the highest point of the lowest one or two, with the height of its centre held and springs that keep its bonds from stretching far, which can raise it. A point whose layer then moved by over 0.8 Å is passed over, so the easiest way in may be lower. It lay 3.1 Å from the slab, and at -0.63 eV against the free molecule in rev-vdW-DF2. So no clear barrier over the gas was seen, but the potential may hide one further in.", "rates": {"about": "By transition-state theory, at kT/h over the highest in free energy of the top and the two sides, with no tunnelling, diffusion or count of equivalent paths. Where two fragments meet, a constant is per site, and is to be multiplied by both coverages. The adsorbate's atoms vibrate harmonically on a rigid slab, with imaginary modes and those under 50 cm⁻¹ raised to that, which understates the entropy of what is loosely bound. They leave out the layer's own vibrations and the entropy of its arrangements. The products apart have no energy here, so no rise to them is counted.", "°C": [200, 300, 400], "forward": {"rev-vdW-DF2_zero_point_change_to_the_top_eV": -0.13, "rev-vdW-DF2_prefactor_over_the_top_at_300_°C_per_s": "2.9e+12", "log10_rate_constant_per_s": {"rev-vdW-DF2": [5.0, 6.3, 7.3], "r²SCAN+rVV10": [4.8, 6.2, 7.2], "optB88-vdW": [4.4, 5.9, 6.9], "RPBE": [4.2, 5.7, 6.7], "range": [0.8, 0.6, 0.6], "range_without_RPBE": [0.6, 0.4, 0.4]}}, "from_the_gas": {"about": "Of an ideal gas that is trapped at every collision, and then either leaves or takes this step, on 15 sites a nm². It assumes a free way to where the path begins, which may be a ready hole in the layer, so the real chance may be orders of magnitude lower.", "collisions_per_site_and_s_at_10_Pa": [4900.0, 4400.0, 4100.0], "log10_chance_per_collision_if_the_way_in_is_free": {"rev-vdW-DF2": [0.0, 0.0, 0.0], "r²SCAN+rVV10": [0.0, 0.0, 0.0], "optB88-vdW": [0.0, 0.0, 0.0], "RPBE": [-17.2, -15.3, -14.0], "range": [17.2, 15.3, 14.0], "range_without_RPBE": [0.0, 0.0, 0.0]}}}, "in_rev-vdW-DF2": {"apart": {"Rh(EtCp)(chd)*": "Rh to 5 Rh; C to 1 Rh (×6); C to 2 Rh; H to 1 Rh", "H*": "H to 2 Rh"}, "along_the_path": {"before": {"eV_against_the_top_on_the_structures_mesh": -0.55, "parting_C6–H7_Å": 1.11, "bonded": "Rh to 5 Rh; C to 1 Rh (×5)"}, "top": {"eV_against_the_top_on_the_structures_mesh": 0.0, "parting_C6–H7_Å": 1.47, "bonded": "Rh to 5 Rh; C to 1 Rh (×6); H to 2 Rh"}, "after": {"eV_against_the_top_on_the_structures_mesh": -0.23, "parting_C6–H7_Å": 2.24, "bonded": "Rh to 5 Rh; C to 1 Rh (×6); H to 3 Rh"}}, "at_the_top": {"bonds_to_the_slab_Å": {"Rh1–Rh(s)": [2.69, 2.77, 2.81, 2.83, 2.9], "C6–Rh(s)": [2.33], "H7–Rh(s)": [1.75, 1.89], "C9–Rh(s)": [2.22], "C10–Rh(s)": [2.11], "C12–Rh(s)": [2.19], "C20–Rh(s)": [2.13], "C22–Rh(s)": [2.13]}, "own_bonds_Å": {"C2–C6": 1.51, "C6–C9": 1.44, "C9–C10": 1.47, "C10–C12": 1.44, "Rh1–C14": 2.23, "C12–C14": 1.46, "Rh1–C16": 2.16, "C9–C16": 1.47, "C14–C16": 1.44, "Rh1–C18": 2.26, "C18–C20": 1.47, "C20–C22": 1.49, "C22–C24": 1.52, "C24–C27": 1.53, "Rh1–C30": 2.27, "C18–C30": 1.41, "C27–C30": 1.51}, "bader_charge_e": 0.01, "bader_charges_e": {"Rh1": 0.24, "C2": 0.04, "C6": -0.05, "C9": -0.07, "C10": -0.09, "C12": -0.09, "C14": -0.07, "C16": -0.08, "C18": -0.07, "C20": -0.09, "C22": -0.11, "C24": 0.06, "C27": 0.04, "C30": -0.08}, "work_function_eV": {"the_layer_alone": 5.7, "with_it": 4.31}, "wavenumbers_cm-1": "568i 67 84 96 105 114 133 161 172 186 187 205 216 256 262 300 302 316 373 389 395 402 442 502 522 550 554 575 627 652 701 745 751 757 779 806 822 831 870 878 882 889 911 944 958 960 983 994 1013 1017 1042 1066 1075 1080 1124 1132 1155 1179 1215 1241 1249 1272 1282 1301 1307 1321 1333 1357 1363 1371 1388 1403 1415 1418 1437 1442 1461 2602 2861 2891 2908 2930 2962 2979 2982 3003 3028 3042 3050 3076 3080 3100 3110", "to_the_nearest_spectators_Å": ["H7–H(l) 2.08", "H28–H(l) 2.22", "H23–H(l) 2.51"], "structure_Å": "Rh1 0.00 0.00 1.02; C2 -2.63 -3.21 3.12; H3 -3.04 -4.20 2.88; H4 -1.53 -3.28 3.03; H5 -2.87 -2.98 4.17; C6 -3.22 -2.15 2.22; H7 -3.29 -2.81 0.91; H8 -4.32 -2.14 2.21; C9 -2.65 -0.82 2.16; C10 -3.40 0.42 1.90; H11 -4.49 0.47 1.93; C12 -2.50 1.52 2.12; H13 -2.82 2.55 2.32; C14 -1.22 0.99 2.60; H15 -0.53 1.61 3.18; C16 -1.33 -0.44 2.67; H17 -0.83 -1.08 3.39; C18 1.34 -1.49 2.06; H19 0.54 -2.20 2.31; C20 2.52 -2.13 1.47; H21 2.48 -3.23 1.58; C22 3.85 -1.53 1.78; H23 4.61 -2.35 1.92; C24 3.90 -0.60 2.99; H25 4.87 -0.10 3.06; H26 3.79 -1.23 3.90; C27 2.76 0.42 2.96; H28 2.97 1.17 2.17; H29 2.74 0.99 3.90; C30 1.43 -0.27 2.76; H31 0.75 -0.11 3.59; Rh(s) -0.38 1.28 -1.45; Rh(s) 0.12 -1.33 -1.41; Rh(s) 2.01 0.39 -0.72; Rh(s) -2.56 0.91 0.02; Rh(s) -2.08 -1.75 0.22; Rh(s) -3.91 -3.53 -0.73; Rh(s) 2.55 -2.20 -0.67; Rh(s) 4.43 -0.49 0.01; H(l) -3.26 -4.83 0.43; H(l) 4.80 0.99 0.91; H(l) 5.85 -4.31 0.95"}}, "notes": ["Rh(EtCp)(chd)* is bound differently on the clean face (Rh to 5 Rh; C to 1 Rh (×4); C to 2 Rh), so the two faces' values are of unlike states.", "The two faces' tops are bound in unlike ways, so their difference includes a change of path.", "In RPBE the reactant lies above the free molecule at this structure, so barriers and rates from that state mean little there."], "doubts": ["Some of these results are doubtful; see the notes after them."], "notes_on_the_results": {"doubts": ["Rh(EtCp)(chd)* has a ring that lies on the surface, and holds its Rh by only one carbon, so it's well on the way to splitting.", "Rh(EtCp)(chd)* on the clean face has a ring that lies on the slab, and holds its Rh by only one carbon, so it's well on the way to splitting."]}, "run_times": ["a search for a fragment's layers with the learned potential PET-MAD (162 atoms): 3,652 s on 16 vCPUs (AMD EPYC).", "anneals by molecular dynamics, and relaxations with a learned potential, and not DFT (140 atoms): 106 s on one shared H100.", "relaxations with a learned potential, and not DFT (140 atoms): 1 s on one shared H100.", "rev-vdW-DF2 relaxation of a slab in our DFT code, 4 runs (140 atoms): 114 to 231 s each on 16 vCPUs (AMD EPYC).", "rev-vdW-DF2 single point on a slab in our DFT code, with a search for lower electronic states, 4 runs (140 to 171 atoms): 67 to 1,038 s each on 16 vCPUs (AMD EPYC, Intel Xeon).", "a search for a fragment's poses with the learned potential PET-MAD (151 atoms): 2,870 s on 16 vCPUs (Intel Xeon).", "a search for a step's saddles with the learned potential PET-MAD, 2 runs (151 to 171 atoms): 2,561 to 3,333 s each on 16 vCPUs (AMD EPYC).", "a search for a fragment's poses among spectators with the learned potential PET-MAD (171 atoms): 1,984 s on 16 vCPUs (AMD EPYC).", "rev-vdW-DF2 search for a saddle and its ends in our DFT code, with the learned potential PET-MAD choosing the steps (171 atoms): 4,662 s on 16 vCPUs (Intel Xeon).", "r²SCAN+rVV10 single point on a slab in our DFT code, with a search for lower electronic states, 2 runs (140 to 171 atoms): 243 to 431 s each on 16 vCPUs (AMD EPYC, Intel Xeon).", "optB88-vdW single point on a slab in our DFT code, with a search for lower electronic states, 2 runs (140 to 171 atoms): 122 to 125 s each on 16 vCPUs (Intel Xeon).", "RPBE single point on a slab in our DFT code, with a search for lower electronic states, 2 runs (140 to 171 atoms): 112 to 282 s each on 16 vCPUs (AMD EPYC, Intel Xeon).", "rev-vdW-DF2 force constants of an adsorbate by finite differences in our DFT code, 6 runs (171 atoms): 1,455 to 4,901 s each on 16 vCPUs (AMD EPYC, Intel Xeon)."]}